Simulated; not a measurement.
{"formula": "C15H14ClN5O4", "space_group": "C2/c", "property": "refractive index and optical absorption", "method": {"name": "r²SCAN+rVV10 by independent particles, moved to HSE06's gap, without excitons, local fields, phonons or spin–orbit coupling", "program": "dft", "known_error": "In our tests on three crystals of molecules or rare-gas atoms the refractive index was 6 to 9% too high, partly because their relaxed cells are denser than the measured ones."}, "notes": ["Local fields, which are strong in a molecule or a molecular ion, would lower the index most along its bonds, and can halve the birefringence, though they hardly changed a carbonate's.", "The onsets rest on HSE06's gap, which is too narrow in such crystals, and leave out excitons, which lower a real edge and so take back much of that error, or reverse it. In our two tests, that gap lay 0.3 and 0.4 eV above the measured edge of absorption.", "Coordinates of k are in the reciprocal axes of the conventional cell.", "The remaining notes are on the crystal's structure and ground state.", "In a crystal of molecules, the gap in r²SCAN+rVV10 was typically 35 to 45% narrower than by G₀W₀ in our tests."], "values": {"refractive_index_at_long_wavelengths": 1.86, "electronic_permittivity": 3.46, "refractive_index_at_589_nm": 1.95, "refractive_index_at_589_nm_by_polarisation": {"at 37° from c": 1.55, "at 19° from a": 2.09, "along b": 2.15}, "birefringence_at_long_wavelengths": 0.498, "birefringence_at_589_nm": 0.599, "abbe_number": 12, "onset_of_direct_absorption_at_1_per_μm_eV": 3.48, "onset_above_band_gap_eV": 0.04, "onset_of_direct_absorption_at_10_per_μm_eV": 3.52, "direct_absorption_at_589_nm_per_μm": 0, "efficiency_of_an_ideal_solar_cell_0.5_μm_thick_by_direct_absorption_percent": 1.4}, "structure": {"cell": {"a": 10.505, "b": 19.298, "c": 7.609, "beta": 108.02}, "sites": [["C", "4e", 0, 0.2192, 0.25], ["C", "8f", 0.0939, 0.112, 0.1941], ["C", "8f", 0.0938, 0.1841, 0.1907], ["C", "8f", 0.1559, 0.105, 0.6891], ["C", "8f", 0.1528, 0.4134, 0.4102], ["C", "8f", 0.1759, 0.4838, 0.4076], ["C", "8f", 0.2129, 0.006, 0.1421], ["C", "8f", 0.239, 0.3676, 0.3616], ["H", "4e", 0, 0.0237, 0.25], ["H", "4e", 0, 0.2754, 0.25], ["H", "8f", 0.069, 0.3942, 0.4508], ["H", "8f", 0.0883, 0.1392, 0.7297], ["H", "8f", 0.1116, 0.4785, 0.9439], ["H", "8f", 0.1682, 0.2109, 0.1447], ["H", "8f", 0.2263, 0.312, 0.3645], ["H", "8f", 0.2585, 0.1071, 0.1138], ["O", "8f", 0.0794, 0.3517, 0.9008], ["O", "8f", 0.0887, 0.2656, 0.6838], ["N", "4e", 0, 0.0776, 0.25], ["N", "8f", 0.1305, 0.0371, 0.6904], ["N", "8f", 0.1882, 0.0766, 0.1421], ["Cl", "4e", 0, 0.6921, 0.25]], "relaxed_in": "r²SCAN+rVV10", "starting_structure": "a measured one from the Crystallography Open Database"}, "ground_state": {"method": "r²SCAN+rVV10", "program": "dft", "energy_above_hull_meV_per_atom": 416, "magnetic_order": "none"}, "notes_on_the_results": {"notes": ["Every transition is moved up by 0.67 eV, which makes the least direct gap 3.45 eV, as in HSE06. That is also its band gap, to within 0.02 eV.", "The transition across r²SCAN+rVV10's least direct gap, at the zone-boundary point k = (0.5, 0.5, 0), is forbidden or nearly so: its Kane energy 2|p|²/m is under 0.01 eV. The first transition at that point whose mean Kane energy is 1 eV or more lies 0.27 eV higher. But absorption is strong just above that gap, so the transition across the least direct gap doesn't describe the edge.", "Some polarisation reaches 1 per μm at 3.47 eV, and at 4.27 eV all of them do, a spread of 0.80 eV. The first polarisation lies at 19° from a and the last at 48° from c, 79° apart.", "Up to 10 eV, the mean ε₂, smoothed by 0.1 eV, has peaks of 3.8 at 3.7 eV, 4.2 at 4.5 eV, 2.7 at 6.3 eV and 1.9 at 9.3 eV.", "The remaining notes are on the crystal's structure and ground state.", "Its volume ends 6% smaller than in the measured structure from which it began. The calculation leaves out thermal and zero-point expansion."]}, "run_times": {"this_property": ["HSE06 single point with band energies (78 atoms, 20 k-points, bands at 4 k-points): 91 s on 32 vCPUs (Intel Xeon).", "r²SCAN+rVV10 single point with independent-particle optics (78 atoms, 24 k-points, 312 bands, k·p interpolation between the k-points): 1.7 min on 16 vCPUs (Intel Xeon).", "r²SCAN+rVV10 single point with independent-particle optics (78 atoms, 24 k-points, 1 k-point for the optics, 107 empty bands): 60 s on 16 vCPUs (Intel Xeon).", "Together these used 92 vCPU-minutes."]}}